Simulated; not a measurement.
{"series": "F beside C on the O site of amorphous InGaZnO₄ in a stack of amorphous Al₂O₃ on amorphous InGaZnO₄, by its depth at interface 1, amorphous InGaZnO₄ under amorphous Al₂O₃", "what_changes": "its depth, and with it the local bonds and strain, which differ from site to site", "about": "These values are gathered from the members' own records, and the series may have further members that aren't given here. A pair of members is compared in the methods that have both. The methods disagree on it if two put it in opposite orders, each by more than any stated margin, and it's otherwise too close to tell if one is within that margin. Signs are counted likewise. A percentage is null where the mean size is within the margin. Agreement between methods doesn't show that they're right.", "quantities": [{"quantity": "the binding energy against the free atoms or radicals, in eV, with the Fermi level at mid-gap in amorphous InGaZnO₄", "methods_and_checks": ["Plane-wave PAW DFT, with waves that fade out about a cutoff of 510 eV and end at 561, the one k-point (¼, ¼, ¼) and 0.01 eV of Gaussian smearing. The meta-GGA r²SCAN and the screened hybrid HSE06 each relaxed all the atoms, at a fixed lattice. The learned potential PET-MAD proposed the forms. Each defect is in its lowest held charge, and a group such as OH is whole unless a note says otherwise. A layer's band edges are calculated apart, in the same functional on a k-mesh, and lined up by the potential at its inner atoms. They are the bulk material's, and lack a thin layer's confinement, though a monolayer's are those of the lone sheet. A crystal's have r²SCAN's shift from spin–orbit coupling, which nothing else has, and a glass's lie in the tails of its bands. Against 10 measured activation energies of H₂'s reaction with dangling bonds and of the H's loss, with zero-point terms, HSE06 was 0.35 eV off on average (16% of their size). That missed our marks, but beat predicting no change between like cases. The others' mean misses were: HISS 0.36 eV (17%), r²SCAN 0.39 eV (18%). At the Si and Ge of a channel, its barriers counted from H₂ in the gas were on average 0.33 eV too low (21%), and its energies to free an H atom 0.48 eV too high (18%). Some of the measured barriers count from H₂ dissolved in the oxide, which could move that first error by 0.1 eV (6%) either way. Those are all in Si, SiGe, SiC or SiO₂, and no other material's, passivant's or step's energy was checked. r²SCAN's anharmonic X–H stretches were on average 2.6% from 12 measured ones, some of them on free surfaces. That failed our check, as it did no better between like cases than predicting no change. Against 10 measured levels of dangling bonds at Si and SiC under SiO₂, HSE06 was 0.58 eV off on average (28% of the gap). That failed our check, as it did no better between like cases than predicting no change. On Si its +1/0 levels were on average 0.31 eV too low (28%), and its 0/−1 levels 0.13 eV too high (12%). On SiC those of a C adatom over a second-layer C, which may not be the measured centre, were 2.01 eV too high (62%). Against 46 measured levels of main-group defects in bulk crystals, placed in the middle of such stacks' channels, HSE06 gave a value for 43, and was 0.13 eV off on average (7% of the gap). That missed our marks, but beat predicting no change between like cases. Against 24 measured levels of transition metals placed likewise, HSE06 was 0.18 eV off on average (13% of the gap). That passed our check. Against 9 measured levels in insulators, which are less surely assigned, HSE06 gave a value for 7, and was 0.54 eV off on average (8% of the insulator's calculated gap), mostly too low. That missed our marks, but beat predicting no change between like cases. Against 36 measured valence offsets at insulators, HSE06 was 0.73 eV off on average (36% of their size), mostly too low. That missed our marks, but beat predicting no change between like cases. HSE06's isotropic hyperfine couplings were a median of 22% from 9 measured ones. That missed our marks, but beat predicting no change between like cases. For amorphous Al₂O₃ on amorphous InGaZnO₄, the HSE06 barrier for holes from amorphous InGaZnO₄ into amorphous Al₂O₃, as a mean over its interfaces, is 1.21 eV (127%) under one laboratory's measurement, and has the opposite sign, so which side's band edge is the higher is probably wrong here."], "members": [{"member": "at a depth of 1.2 Å (O216, which was bonded to one Al, one Ga and one Zn)", "note": "At mid-gap HSE06 has the charge +6 when bare, and +5 with the passivant. Bare: In r²SCAN charge +6 lies 0.11 eV lower, by its relaxation alone, once the defect has moved to a site nearby, which isn't counted here. Bare: In HSE06 these atoms have left their sites in the clean stack, by up to 2.4 Å: in charge +6, C271 and Zn47; in charge +5 and +4, Zn47 and O266; in charge +3, O266; in charge +2, C271; in charge +1, Zn41, Zn47 and O266; in charge 0, Zn41 and O266. The energies and levels of such a charge include that rearrangement. Bare: In HSE06's charge +6, +1 and 0 the stack has rebonded well beyond the defect, and an atom over 5 Å away has moved by over 1 Å. Its energy and levels include that rearrangement. Bare: In HSE06 the far atoms' potential fits the model of charge +6 and +5 poorly, so its correction is less sure. With the passivant: In HSE06 these atoms have left their sites in the clean stack, by up to 2.9 Å: in charge +5 and +4, C271 and Zn47; in charge +3, C271, Zn47 and O266; in charge +2 and +1, C271, Zn41, Zn47, O224 and O266; in charge 0 and −1, Zn41, Zn47, O224 and O266. The energies and levels of such a charge include that rearrangement. With the passivant: In HSE06's charge +5, +3, +2, +1, 0 and −1 the stack has rebonded well beyond the defect, and an atom over 5 Å away has moved by over 1 Å. Its energy and levels include that rearrangement. With the passivant: In HSE06 the far atoms' potential fits the model of charge +5 poorly, so its correction is less sure. ", "HSE06": 4.15, "HISS": 4.3, "r²SCAN": 4.74}, {"member": "at a depth of 2.8 Å (O74, which was bonded to two Ga and one Zn)", "note": "At mid-gap HSE06 has the charge +6 when bare, and +5 with the passivant. Bare: In HSE06 these atoms have left their sites in the clean stack, by up to 4.0 Å: in charge +6, C271, In40, Zn44, O83 and O138; in charge +4, Zn44, O138 and O266. The energies and levels of such a charge include that rearrangement. Bare: In HSE06's charge +6 the stack has rebonded well beyond the defect, and an atom over 5 Å away has moved by over 1 Å. Its energy and levels include that rearrangement. With the passivant: In HSE06 these atoms have left their sites in the clean stack, by up to 3.2 Å: in charge +5, C271, Ga3 and Zn41; in charge +4 and +3, C271, Ga3, Zn41 and O268. The energies and levels of such a charge include that rearrangement. With the passivant: In HSE06's charge +5, +4 and +3 the stack has rebonded well beyond the defect, and an atom over 5 Å away has moved by over 1 Å. Its energy and levels include that rearrangement. With the passivant: In HSE06 the far atoms' potential fits the model of charge +4 and +3 poorly, so its correction is less sure."}, {"member": "at a depth of 6.3 Å (O75, which was bonded to two In and two Zn)", "note": "At mid-gap HSE06 has the charge +6 when bare, and +5 with the passivant. Bare: In HSE06 these atoms have left their sites in the clean stack, by up to 2.7 Å: in charge +6, C271, Ga17, In33, O224 and O242; in charge +4, C271, In37 and O243. The energies and levels of such a charge include that rearrangement. Bare: In HSE06's charge +6 and +4 the stack has rebonded well beyond the defect, and an atom over 5 Å away has moved by over 1 Å. Its energy and levels include that rearrangement. Bare: In HSE06 the far atoms' potential fits the model of charge +6 poorly, so its correction is less sure. With the passivant: In HSE06 these atoms have left their sites in the clean stack, by up to 2.3 Å: in charge +5, C271, Ga6, Zn60, O245 and O266; in charge +4, C271, Ga6, Zn60 and O266; in charge +3, C271, Ga6, Zn60, O224 and O266. The energies and levels of such a charge include that rearrangement. With the passivant: In HSE06's charge +4 and +3 the stack has rebonded well beyond the defect, and an atom over 5 Å away has moved by over 1 Å. Its energy and levels include that rearrangement."}]}, {"quantity": "the energy that passivation takes up, in eV, with atoms exchanged with their elements and the Fermi level at mid-gap in amorphous InGaZnO₄", "methods_and_checks": ["Plane-wave PAW DFT, with waves that fade out about a cutoff of 510 eV and end at 561, the one k-point (¼, ¼, ¼) and 0.01 eV of Gaussian smearing. The meta-GGA r²SCAN and the screened hybrid HSE06 each relaxed all the atoms, at a fixed lattice. The learned potential PET-MAD proposed the forms. Each defect is in its lowest held charge, and a group such as OH is whole unless a note says otherwise. A layer's band edges are calculated apart, in the same functional on a k-mesh, and lined up by the potential at its inner atoms. They are the bulk material's, and lack a thin layer's confinement, though a monolayer's are those of the lone sheet. A crystal's have r²SCAN's shift from spin–orbit coupling, which nothing else has, and a glass's lie in the tails of its bands. Against 10 measured activation energies of H₂'s reaction with dangling bonds and of the H's loss, with zero-point terms, HSE06 was 0.35 eV off on average (16% of their size). That missed our marks, but beat predicting no change between like cases. The others' mean misses were: HISS 0.36 eV (17%), r²SCAN 0.39 eV (18%). At the Si and Ge of a channel, its barriers counted from H₂ in the gas were on average 0.33 eV too low (21%), and its energies to free an H atom 0.48 eV too high (18%). Some of the measured barriers count from H₂ dissolved in the oxide, which could move that first error by 0.1 eV (6%) either way. Those are all in Si, SiGe, SiC or SiO₂, and no other material's, passivant's or step's energy was checked. r²SCAN's anharmonic X–H stretches were on average 2.6% from 12 measured ones, some of them on free surfaces. That failed our check, as it did no better between like cases than predicting no change. Against 10 measured levels of dangling bonds at Si and SiC under SiO₂, HSE06 was 0.58 eV off on average (28% of the gap). That failed our check, as it did no better between like cases than predicting no change. On Si its +1/0 levels were on average 0.31 eV too low (28%), and its 0/−1 levels 0.13 eV too high (12%). On SiC those of a C adatom over a second-layer C, which may not be the measured centre, were 2.01 eV too high (62%). Against 46 measured levels of main-group defects in bulk crystals, placed in the middle of such stacks' channels, HSE06 gave a value for 43, and was 0.13 eV off on average (7% of the gap). That missed our marks, but beat predicting no change between like cases. Against 24 measured levels of transition metals placed likewise, HSE06 was 0.18 eV off on average (13% of the gap). That passed our check. Against 9 measured levels in insulators, which are less surely assigned, HSE06 gave a value for 7, and was 0.54 eV off on average (8% of the insulator's calculated gap), mostly too low. That missed our marks, but beat predicting no change between like cases. Against 36 measured valence offsets at insulators, HSE06 was 0.73 eV off on average (36% of their size), mostly too low. That missed our marks, but beat predicting no change between like cases. HSE06's isotropic hyperfine couplings were a median of 22% from 9 measured ones. That missed our marks, but beat predicting no change between like cases. For amorphous Al₂O₃ on amorphous InGaZnO₄, the HSE06 barrier for holes from amorphous InGaZnO₄ into amorphous Al₂O₃, as a mean over its interfaces, is 1.21 eV (127%) under one laboratory's measurement, and has the opposite sign, so which side's band edge is the higher is probably wrong here."], "members": [{"member": "at a depth of 1.2 Å (O216, which was bonded to one Al, one Ga and one Zn)", "note": "At mid-gap HSE06 has the charge +6 when bare, and +5 with the passivant. Bare: In r²SCAN charge +6 lies 0.11 eV lower, by its relaxation alone, once the defect has moved to a site nearby, which isn't counted here. Bare: In HSE06 these atoms have left their sites in the clean stack, by up to 2.4 Å: in charge +6, C271 and Zn47; in charge +5 and +4, Zn47 and O266; in charge +3, O266; in charge +2, C271; in charge +1, Zn41, Zn47 and O266; in charge 0, Zn41 and O266. The energies and levels of such a charge include that rearrangement. Bare: In HSE06's charge +6, +1 and 0 the stack has rebonded well beyond the defect, and an atom over 5 Å away has moved by over 1 Å. Its energy and levels include that rearrangement. Bare: In HSE06 the far atoms' potential fits the model of charge +6 and +5 poorly, so its correction is less sure. With the passivant: In HSE06 these atoms have left their sites in the clean stack, by up to 2.9 Å: in charge +5 and +4, C271 and Zn47; in charge +3, C271, Zn47 and O266; in charge +2 and +1, C271, Zn41, Zn47, O224 and O266; in charge 0 and −1, Zn41, Zn47, O224 and O266. The energies and levels of such a charge include that rearrangement. With the passivant: In HSE06's charge +5, +3, +2, +1, 0 and −1 the stack has rebonded well beyond the defect, and an atom over 5 Å away has moved by over 1 Å. Its energy and levels include that rearrangement. With the passivant: In HSE06 the far atoms' potential fits the model of charge +5 poorly, so its correction is less sure. ", "HSE06": -3.38, "r²SCAN": -3.89}, {"member": "at a depth of 2.8 Å (O74, which was bonded to two Ga and one Zn)", "note": "At mid-gap HSE06 has the charge +6 when bare, and +5 with the passivant. Bare: In HSE06 these atoms have left their sites in the clean stack, by up to 4.0 Å: in charge +6, C271, In40, Zn44, O83 and O138; in charge +4, Zn44, O138 and O266. The energies and levels of such a charge include that rearrangement. Bare: In HSE06's charge +6 the stack has rebonded well beyond the defect, and an atom over 5 Å away has moved by over 1 Å. Its energy and levels include that rearrangement. With the passivant: In HSE06 these atoms have left their sites in the clean stack, by up to 3.2 Å: in charge +5, C271, Ga3 and Zn41; in charge +4 and +3, C271, Ga3, Zn41 and O268. The energies and levels of such a charge include that rearrangement. With the passivant: In HSE06's charge +5, +4 and +3 the stack has rebonded well beyond the defect, and an atom over 5 Å away has moved by over 1 Å. Its energy and levels include that rearrangement. With the passivant: In HSE06 the far atoms' potential fits the model of charge +4 and +3 poorly, so its correction is less sure.", "HSE06": -3.0}, {"member": "at a depth of 6.3 Å (O75, which was bonded to two In and two Zn)", "note": "At mid-gap HSE06 has the charge +6 when bare, and +5 with the passivant. Bare: In HSE06 these atoms have left their sites in the clean stack, by up to 2.7 Å: in charge +6, C271, Ga17, In33, O224 and O242; in charge +4, C271, In37 and O243. The energies and levels of such a charge include that rearrangement. Bare: In HSE06's charge +6 and +4 the stack has rebonded well beyond the defect, and an atom over 5 Å away has moved by over 1 Å. Its energy and levels include that rearrangement. Bare: In HSE06 the far atoms' potential fits the model of charge +6 poorly, so its correction is less sure. With the passivant: In HSE06 these atoms have left their sites in the clean stack, by up to 2.3 Å: in charge +5, C271, Ga6, Zn60, O245 and O266; in charge +4, C271, Ga6, Zn60 and O266; in charge +3, C271, Ga6, Zn60, O224 and O266. The energies and levels of such a charge include that rearrangement. With the passivant: In HSE06's charge +4 and +3 the stack has rebonded well beyond the defect, and an atom over 5 Å away has moved by over 1 Å. Its energy and levels include that rearrangement."}]}, {"quantity": "the level +5/+4 with the passivant, in eV over the valence edge of amorphous InGaZnO₄", "methods_and_checks": ["Plane-wave PAW DFT, with waves that fade out about a cutoff of 510 eV and end at 561, the one k-point (¼, ¼, ¼) and 0.01 eV of Gaussian smearing. The meta-GGA r²SCAN and the screened hybrid HSE06 each relaxed all the atoms, at a fixed lattice. The learned potential PET-MAD proposed the forms. Each defect is in its lowest held charge, and a group such as OH is whole unless a note says otherwise. A layer's band edges are calculated apart, in the same functional on a k-mesh, and lined up by the potential at its inner atoms. They are the bulk material's, and lack a thin layer's confinement, though a monolayer's are those of the lone sheet. A crystal's have r²SCAN's shift from spin–orbit coupling, which nothing else has, and a glass's lie in the tails of its bands. Against 10 measured activation energies of H₂'s reaction with dangling bonds and of the H's loss, with zero-point terms, HSE06 was 0.35 eV off on average (16% of their size). That missed our marks, but beat predicting no change between like cases. The others' mean misses were: HISS 0.36 eV (17%), r²SCAN 0.39 eV (18%). At the Si and Ge of a channel, its barriers counted from H₂ in the gas were on average 0.33 eV too low (21%), and its energies to free an H atom 0.48 eV too high (18%). Some of the measured barriers count from H₂ dissolved in the oxide, which could move that first error by 0.1 eV (6%) either way. Those are all in Si, SiGe, SiC or SiO₂, and no other material's, passivant's or step's energy was checked. r²SCAN's anharmonic X–H stretches were on average 2.6% from 12 measured ones, some of them on free surfaces. That failed our check, as it did no better between like cases than predicting no change. Against 10 measured levels of dangling bonds at Si and SiC under SiO₂, HSE06 was 0.58 eV off on average (28% of the gap). That failed our check, as it did no better between like cases than predicting no change. On Si its +1/0 levels were on average 0.31 eV too low (28%), and its 0/−1 levels 0.13 eV too high (12%). On SiC those of a C adatom over a second-layer C, which may not be the measured centre, were 2.01 eV too high (62%). Against 46 measured levels of main-group defects in bulk crystals, placed in the middle of such stacks' channels, HSE06 gave a value for 43, and was 0.13 eV off on average (7% of the gap). That missed our marks, but beat predicting no change between like cases. Against 24 measured levels of transition metals placed likewise, HSE06 was 0.18 eV off on average (13% of the gap). That passed our check. Against 9 measured levels in insulators, which are less surely assigned, HSE06 gave a value for 7, and was 0.54 eV off on average (8% of the insulator's calculated gap), mostly too low. That missed our marks, but beat predicting no change between like cases. Against 36 measured valence offsets at insulators, HSE06 was 0.73 eV off on average (36% of their size), mostly too low. That missed our marks, but beat predicting no change between like cases. HSE06's isotropic hyperfine couplings were a median of 22% from 9 measured ones. That missed our marks, but beat predicting no change between like cases. For amorphous Al₂O₃ on amorphous InGaZnO₄, the HSE06 barrier for holes from amorphous InGaZnO₄ into amorphous Al₂O₃, as a mean over its interfaces, is 1.21 eV (127%) under one laboratory's measurement, and has the opposite sign, so which side's band edge is the higher is probably wrong here."], "members": [{"member": "at a depth of 1.2 Å (O216, which was bonded to one Al, one Ga and one Zn)", "note": "In HSE06 these two charges are never the lowest together. Bare: In r²SCAN charge +6 lies 0.11 eV lower, by its relaxation alone, once the defect has moved to a site nearby, which isn't counted here. Bare: In HSE06 these atoms have left their sites in the clean stack, by up to 2.4 Å: in charge +6, C271 and Zn47; in charge +5 and +4, Zn47 and O266; in charge +3, O266; in charge +2, C271; in charge +1, Zn41, Zn47 and O266; in charge 0, Zn41 and O266. The energies and levels of such a charge include that rearrangement. Bare: In HSE06's charge +6, +1 and 0 the stack has rebonded well beyond the defect, and an atom over 5 Å away has moved by over 1 Å. Its energy and levels include that rearrangement. Bare: In HSE06 the far atoms' potential fits the model of charge +6 and +5 poorly, so its correction is less sure. With the passivant: In HSE06 these atoms have left their sites in the clean stack, by up to 2.9 Å: in charge +5 and +4, C271 and Zn47; in charge +3, C271, Zn47 and O266; in charge +2 and +1, C271, Zn41, Zn47, O224 and O266; in charge 0 and −1, Zn41, Zn47, O224 and O266. The energies and levels of such a charge include that rearrangement. With the passivant: In HSE06's charge +5, +3, +2, +1, 0 and −1 the stack has rebonded well beyond the defect, and an atom over 5 Å away has moved by over 1 Å. Its energy and levels include that rearrangement. With the passivant: In HSE06 the far atoms' potential fits the model of charge +5 poorly, so its correction is less sure. ", "HSE06": 4.54, "HISS": 5.11, "TASK": 3.53, "r²SCAN": 3.28}, {"member": "at a depth of 2.8 Å (O74, which was bonded to two Ga and one Zn)", "note": "In HSE06 these two charges are never the lowest together. Bare: In HSE06 these atoms have left their sites in the clean stack, by up to 4.0 Å: in charge +6, C271, In40, Zn44, O83 and O138; in charge +4, Zn44, O138 and O266. The energies and levels of such a charge include that rearrangement. Bare: In HSE06's charge +6 the stack has rebonded well beyond the defect, and an atom over 5 Å away has moved by over 1 Å. Its energy and levels include that rearrangement. With the passivant: In HSE06 these atoms have left their sites in the clean stack, by up to 3.2 Å: in charge +5, C271, Ga3 and Zn41; in charge +4 and +3, C271, Ga3, Zn41 and O268. The energies and levels of such a charge include that rearrangement. With the passivant: In HSE06's charge +5, +4 and +3 the stack has rebonded well beyond the defect, and an atom over 5 Å away has moved by over 1 Å. Its energy and levels include that rearrangement. With the passivant: In HSE06 the far atoms' potential fits the model of charge +4 and +3 poorly, so its correction is less sure."}, {"member": "at a depth of 6.3 Å (O75, which was bonded to two In and two Zn)", "note": "In HSE06 these two charges are never the lowest together. Bare: In HSE06 these atoms have left their sites in the clean stack, by up to 2.7 Å: in charge +6, C271, Ga17, In33, O224 and O242; in charge +4, C271, In37 and O243. The energies and levels of such a charge include that rearrangement. Bare: In HSE06's charge +6 and +4 the stack has rebonded well beyond the defect, and an atom over 5 Å away has moved by over 1 Å. Its energy and levels include that rearrangement. Bare: In HSE06 the far atoms' potential fits the model of charge +6 poorly, so its correction is less sure. With the passivant: In HSE06 these atoms have left their sites in the clean stack, by up to 2.3 Å: in charge +5, C271, Ga6, Zn60, O245 and O266; in charge +4, C271, Ga6, Zn60 and O266; in charge +3, C271, Ga6, Zn60, O224 and O266. The energies and levels of such a charge include that rearrangement. With the passivant: In HSE06's charge +4 and +3 the stack has rebonded well beyond the defect, and an atom over 5 Å away has moved by over 1 Å. Its energy and levels include that rearrangement."}]}, {"quantity": "the level +5/+3 with the passivant, in eV over the valence edge of amorphous InGaZnO₄", "methods_and_checks": ["Plane-wave PAW DFT, with waves that fade out about a cutoff of 510 eV and end at 561, the one k-point (¼, ¼, ¼) and 0.01 eV of Gaussian smearing. The meta-GGA r²SCAN and the screened hybrid HSE06 each relaxed all the atoms, at a fixed lattice. The learned potential PET-MAD proposed the forms. Each defect is in its lowest held charge, and a group such as OH is whole unless a note says otherwise. A layer's band edges are calculated apart, in the same functional on a k-mesh, and lined up by the potential at its inner atoms. They are the bulk material's, and lack a thin layer's confinement, though a monolayer's are those of the lone sheet. A crystal's have r²SCAN's shift from spin–orbit coupling, which nothing else has, and a glass's lie in the tails of its bands. Against 10 measured activation energies of H₂'s reaction with dangling bonds and of the H's loss, with zero-point terms, HSE06 was 0.35 eV off on average (16% of their size). That missed our marks, but beat predicting no change between like cases. The others' mean misses were: HISS 0.36 eV (17%), r²SCAN 0.39 eV (18%). At the Si and Ge of a channel, its barriers counted from H₂ in the gas were on average 0.33 eV too low (21%), and its energies to free an H atom 0.48 eV too high (18%). Some of the measured barriers count from H₂ dissolved in the oxide, which could move that first error by 0.1 eV (6%) either way. Those are all in Si, SiGe, SiC or SiO₂, and no other material's, passivant's or step's energy was checked. r²SCAN's anharmonic X–H stretches were on average 2.6% from 12 measured ones, some of them on free surfaces. That failed our check, as it did no better between like cases than predicting no change. Against 10 measured levels of dangling bonds at Si and SiC under SiO₂, HSE06 was 0.58 eV off on average (28% of the gap). That failed our check, as it did no better between like cases than predicting no change. On Si its +1/0 levels were on average 0.31 eV too low (28%), and its 0/−1 levels 0.13 eV too high (12%). On SiC those of a C adatom over a second-layer C, which may not be the measured centre, were 2.01 eV too high (62%). Against 46 measured levels of main-group defects in bulk crystals, placed in the middle of such stacks' channels, HSE06 gave a value for 43, and was 0.13 eV off on average (7% of the gap). That missed our marks, but beat predicting no change between like cases. Against 24 measured levels of transition metals placed likewise, HSE06 was 0.18 eV off on average (13% of the gap). That passed our check. Against 9 measured levels in insulators, which are less surely assigned, HSE06 gave a value for 7, and was 0.54 eV off on average (8% of the insulator's calculated gap), mostly too low. That missed our marks, but beat predicting no change between like cases. Against 36 measured valence offsets at insulators, HSE06 was 0.73 eV off on average (36% of their size), mostly too low. That missed our marks, but beat predicting no change between like cases. HSE06's isotropic hyperfine couplings were a median of 22% from 9 measured ones. That missed our marks, but beat predicting no change between like cases. For amorphous Al₂O₃ on amorphous InGaZnO₄, the HSE06 barrier for holes from amorphous InGaZnO₄ into amorphous Al₂O₃, as a mean over its interfaces, is 1.21 eV (127%) under one laboratory's measurement, and has the opposite sign, so which side's band edge is the higher is probably wrong here."], "members": [{"member": "at a depth of 1.2 Å (O216, which was bonded to one Al, one Ga and one Zn)", "note": "Bare: In r²SCAN charge +6 lies 0.11 eV lower, by its relaxation alone, once the defect has moved to a site nearby, which isn't counted here. Bare: In HSE06 these atoms have left their sites in the clean stack, by up to 2.4 Å: in charge +6, C271 and Zn47; in charge +5 and +4, Zn47 and O266; in charge +3, O266; in charge +2, C271; in charge +1, Zn41, Zn47 and O266; in charge 0, Zn41 and O266. The energies and levels of such a charge include that rearrangement. Bare: In HSE06's charge +6, +1 and 0 the stack has rebonded well beyond the defect, and an atom over 5 Å away has moved by over 1 Å. Its energy and levels include that rearrangement. Bare: In HSE06 the far atoms' potential fits the model of charge +6 and +5 poorly, so its correction is less sure. With the passivant: In HSE06 these atoms have left their sites in the clean stack, by up to 2.9 Å: in charge +5 and +4, C271 and Zn47; in charge +3, C271, Zn47 and O266; in charge +2 and +1, C271, Zn41, Zn47, O224 and O266; in charge 0 and −1, Zn41, Zn47, O224 and O266. The energies and levels of such a charge include that rearrangement. With the passivant: In HSE06's charge +5, +3, +2, +1, 0 and −1 the stack has rebonded well beyond the defect, and an atom over 5 Å away has moved by over 1 Å. Its energy and levels include that rearrangement. With the passivant: In HSE06 the far atoms' potential fits the model of charge +5 poorly, so its correction is less sure. ", "HSE06": 2.28, "HISS": 2.84, "TASK": 1.16, "r²SCAN": 1.28}, {"member": "at a depth of 2.8 Å (O74, which was bonded to two Ga and one Zn)", "note": "Bare: In HSE06 these atoms have left their sites in the clean stack, by up to 4.0 Å: in charge +6, C271, In40, Zn44, O83 and O138; in charge +4, Zn44, O138 and O266. The energies and levels of such a charge include that rearrangement. Bare: In HSE06's charge +6 the stack has rebonded well beyond the defect, and an atom over 5 Å away has moved by over 1 Å. Its energy and levels include that rearrangement. With the passivant: In HSE06 these atoms have left their sites in the clean stack, by up to 3.2 Å: in charge +5, C271, Ga3 and Zn41; in charge +4 and +3, C271, Ga3, Zn41 and O268. The energies and levels of such a charge include that rearrangement. With the passivant: In HSE06's charge +5, +4 and +3 the stack has rebonded well beyond the defect, and an atom over 5 Å away has moved by over 1 Å. Its energy and levels include that rearrangement. With the passivant: In HSE06 the far atoms' potential fits the model of charge +4 and +3 poorly, so its correction is less sure."}, {"member": "at a depth of 6.3 Å (O75, which was bonded to two In and two Zn)", "note": "Bare: In HSE06 these atoms have left their sites in the clean stack, by up to 2.7 Å: in charge +6, C271, Ga17, In33, O224 and O242; in charge +4, C271, In37 and O243. The energies and levels of such a charge include that rearrangement. Bare: In HSE06's charge +6 and +4 the stack has rebonded well beyond the defect, and an atom over 5 Å away has moved by over 1 Å. Its energy and levels include that rearrangement. Bare: In HSE06 the far atoms' potential fits the model of charge +6 poorly, so its correction is less sure. With the passivant: In HSE06 these atoms have left their sites in the clean stack, by up to 2.3 Å: in charge +5, C271, Ga6, Zn60, O245 and O266; in charge +4, C271, Ga6, Zn60 and O266; in charge +3, C271, Ga6, Zn60, O224 and O266. The energies and levels of such a charge include that rearrangement. With the passivant: In HSE06's charge +4 and +3 the stack has rebonded well beyond the defect, and an atom over 5 Å away has moved by over 1 Å. Its energy and levels include that rearrangement."}]}, {"quantity": "the level +4/+3 with the passivant, in eV over the valence edge of amorphous InGaZnO₄", "methods_and_checks": ["Plane-wave PAW DFT, with waves that fade out about a cutoff of 510 eV and end at 561, the one k-point (¼, ¼, ¼) and 0.01 eV of Gaussian smearing. The meta-GGA r²SCAN and the screened hybrid HSE06 each relaxed all the atoms, at a fixed lattice. The learned potential PET-MAD proposed the forms. Each defect is in its lowest held charge, and a group such as OH is whole unless a note says otherwise. A layer's band edges are calculated apart, in the same functional on a k-mesh, and lined up by the potential at its inner atoms. They are the bulk material's, and lack a thin layer's confinement, though a monolayer's are those of the lone sheet. A crystal's have r²SCAN's shift from spin–orbit coupling, which nothing else has, and a glass's lie in the tails of its bands. Against 10 measured activation energies of H₂'s reaction with dangling bonds and of the H's loss, with zero-point terms, HSE06 was 0.35 eV off on average (16% of their size). That missed our marks, but beat predicting no change between like cases. The others' mean misses were: HISS 0.36 eV (17%), r²SCAN 0.39 eV (18%). At the Si and Ge of a channel, its barriers counted from H₂ in the gas were on average 0.33 eV too low (21%), and its energies to free an H atom 0.48 eV too high (18%). Some of the measured barriers count from H₂ dissolved in the oxide, which could move that first error by 0.1 eV (6%) either way. Those are all in Si, SiGe, SiC or SiO₂, and no other material's, passivant's or step's energy was checked. r²SCAN's anharmonic X–H stretches were on average 2.6% from 12 measured ones, some of them on free surfaces. That failed our check, as it did no better between like cases than predicting no change. Against 10 measured levels of dangling bonds at Si and SiC under SiO₂, HSE06 was 0.58 eV off on average (28% of the gap). That failed our check, as it did no better between like cases than predicting no change. On Si its +1/0 levels were on average 0.31 eV too low (28%), and its 0/−1 levels 0.13 eV too high (12%). On SiC those of a C adatom over a second-layer C, which may not be the measured centre, were 2.01 eV too high (62%). Against 46 measured levels of main-group defects in bulk crystals, placed in the middle of such stacks' channels, HSE06 gave a value for 43, and was 0.13 eV off on average (7% of the gap). That missed our marks, but beat predicting no change between like cases. Against 24 measured levels of transition metals placed likewise, HSE06 was 0.18 eV off on average (13% of the gap). That passed our check. Against 9 measured levels in insulators, which are less surely assigned, HSE06 gave a value for 7, and was 0.54 eV off on average (8% of the insulator's calculated gap), mostly too low. That missed our marks, but beat predicting no change between like cases. Against 36 measured valence offsets at insulators, HSE06 was 0.73 eV off on average (36% of their size), mostly too low. That missed our marks, but beat predicting no change between like cases. HSE06's isotropic hyperfine couplings were a median of 22% from 9 measured ones. That missed our marks, but beat predicting no change between like cases. For amorphous Al₂O₃ on amorphous InGaZnO₄, the HSE06 barrier for holes from amorphous InGaZnO₄ into amorphous Al₂O₃, as a mean over its interfaces, is 1.21 eV (127%) under one laboratory's measurement, and has the opposite sign, so which side's band edge is the higher is probably wrong here."], "members": [{"member": "at a depth of 1.2 Å (O216, which was bonded to one Al, one Ga and one Zn)", "note": "In HSE06 these two charges are never the lowest together. Bare: In r²SCAN charge +6 lies 0.11 eV lower, by its relaxation alone, once the defect has moved to a site nearby, which isn't counted here. Bare: In HSE06 these atoms have left their sites in the clean stack, by up to 2.4 Å: in charge +6, C271 and Zn47; in charge +5 and +4, Zn47 and O266; in charge +3, O266; in charge +2, C271; in charge +1, Zn41, Zn47 and O266; in charge 0, Zn41 and O266. The energies and levels of such a charge include that rearrangement. Bare: In HSE06's charge +6, +1 and 0 the stack has rebonded well beyond the defect, and an atom over 5 Å away has moved by over 1 Å. Its energy and levels include that rearrangement. Bare: In HSE06 the far atoms' potential fits the model of charge +6 and +5 poorly, so its correction is less sure. With the passivant: In HSE06 these atoms have left their sites in the clean stack, by up to 2.9 Å: in charge +5 and +4, C271 and Zn47; in charge +3, C271, Zn47 and O266; in charge +2 and +1, C271, Zn41, Zn47, O224 and O266; in charge 0 and −1, Zn41, Zn47, O224 and O266. The energies and levels of such a charge include that rearrangement. With the passivant: In HSE06's charge +5, +3, +2, +1, 0 and −1 the stack has rebonded well beyond the defect, and an atom over 5 Å away has moved by over 1 Å. Its energy and levels include that rearrangement. With the passivant: In HSE06 the far atoms' potential fits the model of charge +5 poorly, so its correction is less sure. ", "HSE06": 0.03, "HISS": 0.57, "TASK": -1.22, "r²SCAN": -0.73}, {"member": "at a depth of 2.8 Å (O74, which was bonded to two Ga and one Zn)", "note": "In HSE06 these two charges are never the lowest together. Bare: In HSE06 these atoms have left their sites in the clean stack, by up to 4.0 Å: in charge +6, C271, In40, Zn44, O83 and O138; in charge +4, Zn44, O138 and O266. The energies and levels of such a charge include that rearrangement. Bare: In HSE06's charge +6 the stack has rebonded well beyond the defect, and an atom over 5 Å away has moved by over 1 Å. Its energy and levels include that rearrangement. With the passivant: In HSE06 these atoms have left their sites in the clean stack, by up to 3.2 Å: in charge +5, C271, Ga3 and Zn41; in charge +4 and +3, C271, Ga3, Zn41 and O268. The energies and levels of such a charge include that rearrangement. With the passivant: In HSE06's charge +5, +4 and +3 the stack has rebonded well beyond the defect, and an atom over 5 Å away has moved by over 1 Å. Its energy and levels include that rearrangement. With the passivant: In HSE06 the far atoms' potential fits the model of charge +4 and +3 poorly, so its correction is less sure.", "HSE06": 1.01, "HISS": 1.35, "TASK": 0.6, "r²SCAN": 0.26}, {"member": "at a depth of 6.3 Å (O75, which was bonded to two In and two Zn)", "note": "In HSE06 these two charges are never the lowest together. Bare: In HSE06 these atoms have left their sites in the clean stack, by up to 2.7 Å: in charge +6, C271, Ga17, In33, O224 and O242; in charge +4, C271, In37 and O243. The energies and levels of such a charge include that rearrangement. Bare: In HSE06's charge +6 and +4 the stack has rebonded well beyond the defect, and an atom over 5 Å away has moved by over 1 Å. Its energy and levels include that rearrangement. Bare: In HSE06 the far atoms' potential fits the model of charge +6 poorly, so its correction is less sure. With the passivant: In HSE06 these atoms have left their sites in the clean stack, by up to 2.3 Å: in charge +5, C271, Ga6, Zn60, O245 and O266; in charge +4, C271, Ga6, Zn60 and O266; in charge +3, C271, Ga6, Zn60, O224 and O266. The energies and levels of such a charge include that rearrangement. With the passivant: In HSE06's charge +4 and +3 the stack has rebonded well beyond the defect, and an atom over 5 Å away has moved by over 1 Å. Its energy and levels include that rearrangement.", "HSE06": 1.14, "HISS": 1.67, "TASK": 0.56, "r²SCAN": 0.35}], "agreement": {"margin": 0.05, "HISS against HSE06": {"on_each_member's_sign": {"agree": 2, "disagree": 0, "too_close_to_tell": 1}, "on_each_pair's_order": {"agree": 3, "disagree": 0}, "mean_difference": 0.47, "mean_absolute_difference_as_percent_of_the_mean_size": 64.7, "mean_absolute_difference_in_changes_between_members_as_percent_of_their_mean_size": 18.0}, "TASK against HSE06": {"on_each_member's_sign": {"agree": 2, "disagree": 0, "too_close_to_tell": 1}, "on_each_pair's_order": {"agree": 2, "disagree": 0, "too_close_to_tell": 1}, "mean_difference": -0.747, "mean_absolute_difference_as_percent_of_the_mean_size": 102.8, "mean_absolute_difference_in_changes_between_members_as_percent_of_their_mean_size": 75.7}, "r²SCAN against HSE06": {"on_each_member's_sign": {"agree": 2, "disagree": 0, "too_close_to_tell": 1}, "on_each_pair's_order": {"agree": 3, "disagree": 0}, "mean_difference": -0.767, "mean_absolute_difference_as_percent_of_the_mean_size": 105.5, "mean_absolute_difference_in_changes_between_members_as_percent_of_their_mean_size": 3.6}}}]}